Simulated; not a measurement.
{"material": "amorphous La₀.₈Hf₀.₂O₀.₉₇N₀.₄₂ on 4H-SiC", "family": "amorphous insulators on GaN and silicon carbide", "design": {"channel": "4H-SiC", "host": "La", "guest": "Hf", "share": 0.2, "nitrogen": 0.3}, "what": "one cell of amorphous La₀.₈Hf₀.₂O₀.₉₇N₀.₄₂", "formula": "Hf8La32N16O40", "method": "Quenched from the melt with the learned potential PET-MAD, which also gave the vibrations, and relaxed with its cell in r²SCAN (our DFT code). The gap with vibrations is from one snapshot, so its difference from the gap at rest is noisy. A gap is at Γ. It passes over one filled level for every 20 anions, and up to as many empty ones that are spread over fewer than ten atoms. The optical permittivity is from r²SCAN in VASP.", "check_against_measurements": {"summary": "Barriers for holes were compared with 18 photoemission values from three groups, mostly of simple oxides on GaN. A change of insulator within one group's values was 0.63 eV off, against 1.03 eV for predicting no change, but among the metal oxides alone it was hardly better than predicting no change. Barriers for electrons failed the same check (1.6 eV off, no better than no change), and oxynitrides, the interface's own dipole and the other properties are unchecked.", "properties": {"barrier for holes": {"bar": "missed, with an error in a change of 0.63 eV, where 0.5 was allowed and predicting no change gives 1.03", "least_change_taken_as_resolved": "0.65 eV"}}, "failed": {"barrier for electrons": "an error in a change of 1.63 eV, against a bar of 0.50 and 1.60 for predicting no change"}}, "known_limit": "Against 12 measured cases on GaN and SiC, ten of this method's conduction edges were within about 0.8 eV, as often high as low. MgO's was about 3 eV too low, and that of an oxide of Al and Ti 1.5 eV too high. So a change in the barrier for electrons between insulators was no better than predicting none.", "caveats": ["By our own rule, a cell is partly crystallised if its cations' strongest Bragg peak is over half a perfect crystal's. Glassy ones have 0.15 to 0.4 of it, and some lie between.", "The hybrid's gaps of these glasses can miss those of real films by about 2 eV either way. Silica's is 9.9 eV against a measured 8.9 (Afanas'ev and Stesmans, 2000), and MgO's barriers on GaN are 2.3 eV for holes and 0.1 for electrons, against a measured 1.2 and 2.8 (Supardan and colleagues, 2019)."], "quench_ps": 13.8, "partly_crystallised": false, "density_g_cm3": 6.409, "optical_permittivity_zz": 4.793, "gap_ev": {"r2scan": 2.203, "hse06": 2.936, "dielectric_dependent_pbe0": 3.369, "dielectric_dependent_pbe0_with_vibrations": 3.15}, "cations": {"Hf": {"anions_around": 4.75, "median_bond_angstrom": 2.072}, "La": {"anions_around": 5.875, "median_bond_angstrom": 2.463}}, "largest_force_left_ev_angstrom": 0.05, "structure_from_learned_potential": {"lattice_angstrom": [[12.002, 0.0, 0.0], [0.0, 12.002, 0.0], [0.0, 0.0, 12.002]], "sites_fractional": [["O", 0.6612, 0.4049, 0.2768], ["La", 0.8765, 0.5364, 0.839], ["La", 0.8146, 0.6659, 0.5877], ["O", 0.4549, 0.1029, 0.9238], ["La", 0.7377, 0.0807, 0.6497], ["La", 0.035, 0.776, 0.356], ["N", 0.8727, 0.1921, 0.7335], ["N", 0.1968, 0.49, 0.5352], ["O", 0.961, 0.6779, 0.7318], ["O", 0.5082, 0.53, 0.1181], ["La", 0.2467, 0.2956, 0.5813], ["O", 0.6256, 0.8126, 0.3057], ["La", 0.2688, 0.8405, 0.682], ["O", 0.5411, 0.0425, 0.5743], ["La", 0.3765, 0.5432, 0.7995], ["Hf", 0.4962, 0.3617, 0.2334], ["La", 0.7744, 0.4005, 0.4389], ["N", 0.1324, 0.9386, 0.2822], ["La", 0.0502, 0.3781, 0.1114], ["N", 0.2022, 0.5001, 0.971], ["La", 0.9789, 0.0056, 0.1587], ["Hf", 0.2755, 0.8918, 0.21], ["O", 0.0991, 0.237, 0.6931], ["O", 0.9596, 0.3373, 0.5033], ["O", 0.707, 0.9474, 0.8001], ["La", 0.3963, 0.898, 0.9606], ["N", 0.2248, 0.6524, 0.7313], ["N", 0.039, 0.4544, 0.7546], ["La", 0.0493, 0.0546, 0.6314], ["N", 0.733, 0.6598, 0.1263], ["Hf", 0.2217, 0.0, 0.4367], ["N", 0.3622, 0.3389, 0.1293], ["N", 0.4482, 0.2318, 0.3295], ["O", 0.8096, 0.1943, 0.9955], ["O", 0.4372, 0.5053, 0.3286], ["O", 0.9901, 0.9692, 0.7849], ["O", 0.5802, 0.9536, 0.0633], ["O", 0.9107, 0.3604, 0.2841], ["La", 0.5163, 0.8821, 0.4532], ["La", 0.3716, 0.5758, 0.503], ["La", 0.9584, 0.1364, 0.8941], ["Hf", 0.1622, 0.3794, 0.8531], ["N", 0.888, 0.8653, 0.2668], ["O", 0.3257, 0.0198, 0.1197], ["O", 0.8946, 0.0611, 0.509], ["La", 0.7282, 0.8521, 0.1391], ["O", 0.4868, 0.7057, 0.8809], ["La", 0.7729, 0.2836, 0.1559], ["La", 0.6122, 0.5931, 0.9732], ["N", 0.2826, 0.7538, 0.1052], ["O", 0.442, 0.2528, 0.5855], ["O", 0.8368, 0.1083, 0.2559], ["O", 0.9955, 0.6341, 0.508], ["O", 0.4298, 0.7567, 0.576], ["O", 0.1773, 0.4041, 0.2545], ["La", 0.2521, 0.2155, 0.2411], ["Hf", 0.8981, 0.6171, 0.1165], ["O", 0.4783, 0.508, 0.6387], ["N", 0.1704, 0.163, 0.426], ["O", 0.555, 0.4384, 0.8708], ["Hf", 0.0956, 0.5823, 0.6511], ["O", 0.2312, 0.8606, 0.8707], ["O", 0.6732, 0.2525, 0.5191], ["O", 0.0842, 0.2723, 0.9516], ["La", 0.8738, 0.8358, 0.8497], ["O", 0.8597, 0.9522, 0.0081], ["Hf", 0.9425, 0.3325, 0.6681], ["La", 0.5016, 0.075, 0.201], ["O", 0.9536, 0.6939, 0.979], ["La", 0.7776, 0.9586, 0.3929], ["O", 0.6047, 0.053, 0.3617], ["N", 0.362, 0.9441, 0.3503], ["O", 0.7255, 0.5816, 0.4407], ["La", 0.3078, 0.5368, 0.1503], ["N", 0.8051, 0.4475, 0.6671], ["La", 0.4383, 0.295, 0.9587], ["N", 0.0194, 0.6104, 0.2333], ["La", 0.1567, 0.7018, 0.9483], ["O", 0.1255, 0.888, 0.5208], ["O", 0.2682, 0.0383, 0.6077], ["O", 0.583, 0.2435, 0.1172], ["O", 0.4368, 0.9165, 0.7675], ["La", 0.584, 0.8009, 0.7287], ["La", 0.9799, 0.1907, 0.3722], ["La", 0.6141, 0.6118, 0.2822], ["La", 0.0571, 0.4817, 0.3841], ["O", 0.7156, 0.8424, 0.5637], ["Hf", 0.5346, 0.1783, 0.4672], ["O", 0.6094, 0.1856, 0.7668], ["O", 0.8816, 0.4673, 0.0431], ["O", 0.0602, 0.1901, 0.1829], ["La", 0.4229, 0.1083, 0.7254], ["La", 0.6575, 0.0841, 0.9339], ["O", 0.7341, 0.6834, 0.8031], ["La", 0.6093, 0.3685, 0.6936], ["N", 0.3159, 0.3409, 0.7937]]}, "structure_after_r2scan": {"lattice_angstrom": [[12.142, -0.036, -0.331], [-0.036, 11.697, -0.094], [-0.331, -0.094, 12.299]], "sites_fractional": [["O", 0.6663, 0.4097, 0.2739], ["La", 0.8936, 0.5393, 0.8426], ["La", 0.8262, 0.6662, 0.5878], ["O", 0.4482, 0.1016, 0.9177], ["La", 0.7375, 0.0621, 0.6569], ["La", 0.0327, 0.7797, 0.3531], ["N", 0.8355, 0.233, 0.7409], ["N", 0.2093, 0.4879, 0.5473], ["O", 0.9728, 0.6813, 0.7412], ["O", 0.5117, 0.5249, 0.1133], ["La", 0.2282, 0.2846, 0.5933], ["O", 0.6258, 0.8261, 0.2986], ["La", 0.2783, 0.8288, 0.6767], ["O", 0.5363, 0.0395, 0.5755], ["La", 0.3896, 0.5274, 0.7776], ["Hf", 0.5011, 0.3614, 0.2293], ["La", 0.775, 0.4009, 0.439], ["N", 0.1349, 0.9399, 0.2781], ["La", 0.0506, 0.3832, 0.1155], ["N", 0.1788, 0.5055, 0.9892], ["La", 0.9754, 0.0097, 0.1553], ["Hf", 0.2761, 0.8964, 0.209], ["O", 0.0724, 0.2114, 0.689], ["O", 0.9634, 0.3376, 0.5018], ["O", 0.6939, 0.937, 0.8051], ["La", 0.3892, 0.9061, 0.9583], ["N", 0.2255, 0.6477, 0.7501], ["N", 0.0468, 0.4477, 0.7511], ["La", 0.0502, 0.0254, 0.6321], ["N", 0.737, 0.6627, 0.1238], ["Hf", 0.2258, 0.9988, 0.4369], ["N", 0.3599, 0.3398, 0.1315], ["N", 0.4546, 0.2339, 0.327], ["O", 0.8039, 0.1989, 0.9974], ["O", 0.4506, 0.5131, 0.322], ["O", 0.9232, 0.9892, 0.7575], ["O", 0.5723, 0.9548, 0.0598], ["O", 0.9141, 0.3617, 0.2869], ["La", 0.5226, 0.8769, 0.4571], ["La", 0.3939, 0.5479, 0.4971], ["La", 0.9388, 0.1542, 0.8811], ["Hf", 0.1609, 0.3864, 0.868], ["N", 0.8872, 0.8692, 0.2599], ["O", 0.33, 0.0281, 0.1281], ["O", 0.9005, 0.0601, 0.5102], ["La", 0.7257, 0.8572, 0.1346], ["O", 0.4914, 0.6891, 0.8728], ["La", 0.7749, 0.2898, 0.1571], ["La", 0.6152, 0.5829, 0.9744], ["N", 0.2858, 0.7649, 0.0941], ["O", 0.4202, 0.2491, 0.5785], ["O", 0.8309, 0.1125, 0.2541], ["O", 0.0056, 0.6351, 0.5146], ["O", 0.4329, 0.7407, 0.5716], ["O", 0.1836, 0.4142, 0.2587], ["La", 0.2563, 0.2187, 0.2449], ["Hf", 0.9017, 0.6265, 0.1159], ["O", 0.5073, 0.4999, 0.6386], ["N", 0.174, 0.1645, 0.4274], ["O", 0.5568, 0.423, 0.872], ["Hf", 0.1035, 0.5784, 0.6549], ["O", 0.2221, 0.8777, 0.8522], ["O", 0.6599, 0.2665, 0.526], ["O", 0.0766, 0.2761, 0.9511], ["La", 0.8627, 0.8359, 0.8539], ["O", 0.8511, 0.9532, 0.0068], ["Hf", 0.94, 0.3348, 0.6621], ["La", 0.511, 0.0679, 0.212], ["O", 0.957, 0.7007, 0.9827], ["La", 0.7796, 0.9641, 0.386], ["O", 0.608, 0.057, 0.3798], ["N", 0.363, 0.9449, 0.3541], ["O", 0.738, 0.5893, 0.4333], ["La", 0.3096, 0.5435, 0.1478], ["N", 0.8169, 0.4661, 0.6493], ["La", 0.4342, 0.2936, 0.9655], ["N", 0.0164, 0.6106, 0.239], ["La", 0.1561, 0.7083, 0.9325], ["O", 0.1285, 0.8811, 0.5109], ["O", 0.2659, 0.0321, 0.6075], ["O", 0.5816, 0.2397, 0.1227], ["O", 0.4374, 0.9057, 0.7669], ["La", 0.5802, 0.7829, 0.7307], ["La", 0.9846, 0.1895, 0.3717], ["La", 0.6249, 0.6165, 0.2756], ["La", 0.0635, 0.4829, 0.3871], ["O", 0.7116, 0.8492, 0.5671], ["Hf", 0.5255, 0.1825, 0.4742], ["O", 0.6083, 0.1701, 0.7657], ["O", 0.8816, 0.473, 0.0421], ["O", 0.0592, 0.1932, 0.1874], ["La", 0.4249, 0.1047, 0.7215], ["La", 0.6514, 0.0825, 0.935], ["O", 0.7401, 0.6742, 0.8118], ["La", 0.6475, 0.3601, 0.708], ["N", 0.3072, 0.3401, 0.8072]]}, "run_times": ["r²SCAN and HSE06 on the channel's crystal in our DFT code (8 atoms): 8 s on 16 vCPUs (Intel Xeon).", "melt, quench and vibrations of the glass with PET-MAD, 6 runs (96 atoms): 1,266 to 2,135 s each on 4 vCPUs (AMD EPYC).", "r²SCAN relaxation of the glass in our DFT code, 6 runs (96 atoms): 408 to 1,377 s each on 16 vCPUs (Intel Xeon).", "levels of the glass in our DFT code, once with HSE06 and twice with dielectric-dependent PBE0, 6 runs (96 atoms): 496 to 1,705 s each on 16 vCPUs (Intel Xeon).", "melt and quench of the insulator on the channel with PET-MAD, 10 runs (262 atoms): 794 to 2,759 s each on 16 vCPUs (AMD EPYC, Intel Xeon).", "r²SCAN relaxation of the stack in our DFT code, 10 runs (358 atoms): 247 to 1,007 s each on 16 vCPUs (Intel Xeon)."]}